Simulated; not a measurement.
{"step": "H in the O vacancy → the vacancy + H on a nearby anion, in a cell of charge +1", "site": "a vacancy of O", "place": "2.0 Å into the amorphous HfO₂ from interface 1, amorphous InGa₃Zn₂O₈ under amorphous HfO₂", "stack": "amorphous HfO₂ on amorphous InGa₃Zn₂O₈", "series": ["the reactions of one O vacancy (at O193, a vacancy of O) in a stack of amorphous HfO₂ on amorphous InGa₃Zn₂O₈, by the reagent", "the step H in the O vacancy → the vacancy + H on a nearby anion, in a cell of charge +1, at the O vacancy of amorphous HfO₂ in a stack of amorphous HfO₂ on amorphous InGa₃Zn₂O₈, by its depth at interface 1, amorphous InGa₃Zn₂O₈ under amorphous HfO₂", "H in the O vacancy → the vacancy + H on a nearby anion, in a cell of charge +1, at the vacancy that O193 leaves in a stack of amorphous HfO₂ on amorphous InGa₃Zn₂O₈, and in stacks made from the same glass, by the channel's share of In among In and Ga"], "model": "The clean cell has 260 atoms and is 11.0 × 11.0 Å in the plane. It repeats 14 Å of amorphous InGa₃Zn₂O₈ and 12 Å of amorphous HfO₂, with no vacuum. The periodic stack has 14 Å of amorphous InGa₃Zn₂O₈ and 12 Å of amorphous HfO₂, with two abrupt interfaces and no hydrogen. Both glasses were melted and quenched together, with walls to keep their cations from mixing, on the learned potential NEP89, and then annealed on the learned potential PET-MAD, while a restraint kept the layers from polarising along the normal. This one was chosen from 8 that r²SCAN relaxed, by their energies, gaps, built-in fields and odd coordinations. It was quenched as InGaZnO₄, and Ga then replaced half of the In, evenly in depth and on the sites with fewer neighbours. r²SCAN aged it by keeping whichever of 601 local disturbances lowered it, and relaxed its atoms and its period at a fixed area. The glass rearranged on that replacement, with atoms moving by up to 2.3 Å, so a site may have other neighbours than in the InGaZnO₄ stack. It is one model of many possible local structures.", "method": "Plane-wave PAW DFT in our DFT code, with waves that fade out about a cutoff of 510 eV and end at 561, the one k-point (¼, ¼, ¼) and 0.01 eV of Gaussian smearing. A model of springs sketched routes for this step, with its possible partners and the sides from which they meet. A learned potential followed those, and proposed 4 routes. The meta-GGA r²SCAN took a single point at each one's top, and relaxed the ends of each, with all atoms free in a fixed lattice. It ran a climbing-image nudged elastic band of five inner images on 3 of them, and the one with about the lowest top is given, with a preference for the named bonds and for low ends. The screened hybrid HSE06 then relaxed that route's ends and band again. The values in the double range-separated hybrid HISS are single points on HSE06's structures. A charge's periodic images are removed by this study's own solution of Komsa and Pasquarello's model for layered dielectrics. A band edge is the bulk's in the same functional, lined up by the potential in its layer. Every functional's start, top and end were solved with a search for lower electronic states. This is one step at one site of one model, and another mechanism can be lower. The energies have no vibrations, tunnelling or temperature.", "known_errors": "Against 10 measured activation energies of H₂'s reaction with dangling bonds and of the H's loss, with zero-point terms, HSE06 was 0.35 eV off on average (16% of their size). That missed our marks, but beat predicting no change between like cases. The others' mean misses were: HISS 0.36 eV (17%), r²SCAN 0.39 eV (18%). At the Si and Ge of a channel, its barriers counted from H₂ in the gas were on average 0.33 eV too low (21%), and its energies to free an H atom 0.48 eV too high (18%). Some of the measured barriers count from H₂ dissolved in the oxide, which could move that first error by 0.1 eV (6%) either way. Those are all in Si, SiGe, SiC or SiO₂, and no other material's, passivant's or step's energy was checked. In 162 cases drawn at random, a wider search from another seed found a top over 0.1 eV lower in r²SCAN for 11, by up to 1.05 eV (65% of its barrier). In 124 cases, VASP's r²SCAN barrier on the same structures differed by 0.01 eV on average (0.9%).", "notes": ["In HSE06 and r²SCAN an atom over 5 Å away moves by over 0.4 Å between the ends, so the energies may include a change in the stack itself.", "In r²SCAN another route's end, with the products placed otherwise, lies 1.22 eV under this one's, so the barrier from there is that much higher.", "The two paths differ in whether O67–Hf145 changes, so some of the functionals' spread may come from that."], "conventions": "The reaction energy is the end's less the start's. Each is this route's own local minimum, with the reactants or the products side by side, and their lowest form can lie well under it. Atoms keep their numbers in the clean stack, but for added ones and the site's own H, which follow those, and z runs across the layers. Each near atom is given in one periodic image, so a bond may cross the cell's edge. An IAO charge is an atom's charge in our DFT code's intrinsic atomic orbitals. This thin cell's gap is wider than the bulk's, so it can hold a carrier on atoms that it would leave in a thick layer.", "bonds_in_HSE06": {"broken": ["Zn57–O237", "Zn60–O259", "O64–Hf180", "O89–Hf173", "O109–Hf147", "Hf144–H261", "Hf154–O217", "Hf171–O190", "Hf178–O242", "Hf178–H261"], "formed": ["Zn60–O237", "O64–Hf171", "O64–Hf173", "O67–Hf145", "O73–Hf164", "O89–Hf174", "O136–Hf147", "O190–H261"]}, "barrier_eV": {"HSE06": 1.57, "HISS": 1.72, "r²SCAN": 1.6}, "reverse_barrier_eV": {"HSE06": 0.27, "HISS": 0.31, "r²SCAN": 0.19}, "reaction_energy_eV": {"HSE06": 1.3, "HISS": 1.41, "r²SCAN": 1.41}, "agreement_of_the_functionals": {"spread_of_the_barrier": "0.15 eV, or 10% of HSE06's barrier", "all_give_the_reaction_energy_one_sign": true}, "paths": {"HSE06": {"distance_along_it_angstrom": [0.0, 1.13, 2.36, 3.62, 4.83, 5.9, 6.68], "uncorrected_energy_eV": [0.0, 0.18, 0.12, 0.21, 0.16, 1.6, 1.34], "lengths_angstrom": {"Zn57–O237": [1.94, 2.06, 2.79, 2.94, 2.95, 2.79, 2.76], "Zn60–O237": [3.07, 2.64, 2.0, 1.96, 1.95, 1.95, 1.95], "Zn60–O259": [2.03, 2.42, 3.22, 3.31, 3.2, 3.12, 3.11], "O64–Hf171": [3.83, 3.77, 3.73, 3.24, 2.53, 2.51, 2.57], "O64–Hf173": [2.95, 2.91, 2.9, 2.27, 2.21, 2.2, 2.18], "O64–Hf180": [2.32, 2.35, 2.35, 2.92, 3.4, 3.41, 3.43], "O67–Hf145": [2.86, 2.68, 2.66, 2.58, 2.54, 2.54, 2.48], "O73–Hf164": [3.04, 2.95, 2.66, 2.51, 2.46, 2.45, 2.59], "O89–Hf173": [2.25, 2.25, 2.25, 2.74, 2.92, 2.99, 3.04], "O89–Hf174": [3.35, 3.0, 2.94, 2.41, 2.31, 2.3, 2.28], "O109–Hf147": [2.44, 2.89, 3.13, 3.35, 3.5, 3.54, 3.55], "O136–Hf147": [3.3, 3.31, 3.33, 3.04, 2.72, 2.77, 2.8], "Hf144–H261": [2.11, 2.13, 2.14, 2.15, 2.13, 2.57, 2.91], "Hf154–O217": [2.42, 2.43, 2.44, 2.69, 2.91, 2.94, 2.95], "Hf171–O190": [2.2, 2.25, 2.32, 2.75, 3.47, 3.71, 3.46], "Hf178–O242": [2.59, 3.06, 3.09, 3.39, 3.45, 3.51, 3.55], "Hf178–H261": [2.16, 2.18, 2.22, 2.17, 2.24, 2.92, 3.5], "Hf179–H261": [2.34, 2.77, 2.87, 2.94, 2.96, 2.53, 2.48], "O190–H261": [2.55, 2.65, 2.67, 2.62, 2.43, 1.26, 0.98]}}, "r²SCAN": {"distance_along_it_angstrom": [0.0, 1.14, 2.35, 3.51, 4.68, 5.82, 6.56], "uncorrected_energy_eV": [0.0, 0.16, 0.07, 0.18, 0.16, 1.63, 1.44], "lengths_angstrom": {"Zn57–O237": [1.93, 2.08, 2.8, 2.92, 2.95, 2.78, 2.74], "Zn60–O237": [3.05, 2.59, 1.99, 1.95, 1.94, 1.95, 1.95], "Zn60–O259": [2.04, 2.47, 3.24, 3.33, 3.23, 3.12, 3.12], "O64–Hf171": [3.85, 3.78, 3.73, 3.27, 2.57, 2.54, 2.6], "O64–Hf173": [2.96, 2.91, 2.88, 2.3, 2.22, 2.2, 2.18], "O64–Hf180": [2.31, 2.35, 2.37, 2.9, 3.38, 3.4, 3.41], "O73–Hf164": [3.01, 2.9, 2.64, 2.51, 2.45, 2.44, 2.58], "O89–Hf173": [2.25, 2.25, 2.25, 2.69, 2.89, 2.97, 3.02], "O89–Hf174": [3.35, 3.01, 2.9, 2.41, 2.31, 2.29, 2.27], "O109–Hf147": [2.45, 2.89, 3.14, 3.35, 3.5, 3.55, 3.55], "O136–Hf147": [3.31, 3.31, 3.31, 3.02, 2.7, 2.74, 2.78], "Hf144–H261": [2.09, 2.12, 2.14, 2.15, 2.13, 2.59, 2.9], "Hf154–O217": [2.41, 2.42, 2.44, 2.64, 2.86, 2.89, 2.9], "Hf171–O190": [2.2, 2.25, 2.32, 2.69, 3.42, 3.66, 3.42], "Hf178–O242": [2.59, 3.06, 3.12, 3.39, 3.45, 3.51, 3.55], "Hf178–H261": [2.14, 2.18, 2.23, 2.19, 2.24, 2.96, 3.52], "Hf179–H261": [2.37, 2.81, 2.91, 2.98, 2.99, 2.53, 2.49], "O190–H261": [2.55, 2.66, 2.68, 2.65, 2.46, 1.24, 0.99]}}}, "hydrogen's_vibrations_in_r²SCAN": {"moving_atoms_with_all_others_held": ["H261"], "harmonic_modes_per_cm": {"start": [917, 1096, 1169], "top": ["1118i", 874, 1244], "end": [476, 1027, 3035]}, "zero_point_energy_to_add_eV": {"barrier": {"H": -0.066, "D": -0.047}, "reverse_barrier": {"H": -0.15, "D": -0.106}, "reaction_energy": {"H": 0.084, "D": 0.059}}}, "rates": {"about": "Estimates as (kT/h) exp(−barrier/kT), with any zero-point term above, and with no entropy or tunnelling. They are for atoms that already lie as at that end, so the supply of a reactant isn't in them. A barrier under 0.15 eV has none, nor has a path with no top between its ends, or an end that is held or that lies over a dip. The isotope ratio is from the harmonic partition functions of the modes above. An error of 0.1 eV is a factor of 18 at 125 °C, and of 6 at 400 °C.", "forward at 125 °C": {"log10_per_second": {"HSE06": -6.1, "HISS": -8.0, "r²SCAN": -6.5}, "spread_in_decades": 1.9, "rate_over_that_with_D_for_every_moving_H": 1.8}, "forward at 400 °C": {"log10_per_second": {"HSE06": 1.9, "HISS": 0.8, "r²SCAN": 1.7}, "spread_in_decades": 1.1, "rate_over_that_with_D_for_every_moving_H": 1.6}, "reverse at 125 °C": {"log10_per_second": {"HISS": 10.9}, "rate_over_that_with_D_for_every_moving_H": 4.0}, "reverse at 400 °C": {"log10_per_second": {"HISS": 11.9}, "rate_over_that_with_D_for_every_moving_H": 2.4}}, "electrons_in_HSE06": {"gap of amorphous InGa₃Zn₂O₈, eV": 2.86, "start": {"iao_charges": {"H261": -0.31, "Hf178": 1.5, "Hf144": 1.42, "Zn57": 1.51, "Hf179": 1.49, "O190": -0.83}, "localised orbitals over the valence edge of amorphous InGa₃Zn₂O₈": [{"eV": 5.92, "spin": "both", "filling": 0.0, "largest_shares": {"Hf179": 0.14, "Hf168": 0.07, "Hf178": 0.06, "H261": 0.06}}]}, "top": {"iao_charges": {"H261": 0.02, "Hf178": 1.46, "Hf144": 1.33, "Zn57": 1.22, "Hf179": 1.55, "O190": -0.79}, "localised orbitals over the valence edge of amorphous InGa₃Zn₂O₈": [{"eV": 2.32, "spin": "both", "filling": 1.0, "largest_shares": {"H261": 0.24, "Zn57": 0.18, "O190": 0.14, "O113": 0.07}}, {"eV": 5.89, "spin": "both", "filling": 0.0, "largest_shares": {"Hf172": 0.06, "Hf178": 0.06, "Hf179": 0.06, "Hf144": 0.04}}]}, "end": {"iao_charges": {"H261": 0.29, "Hf178": 1.4, "Hf144": 1.25, "Zn57": 1.07, "Hf179": 1.54, "O190": -0.77}, "localised orbitals over the valence edge of amorphous InGa₃Zn₂O₈": [{"eV": 2.66, "spin": "both", "filling": 1.0, "largest_shares": {"Zn57": 0.28, "H261": 0.12, "Hf144": 0.1, "O113": 0.08}}]}}, "ends_in_HSE06": {"start": [{"atom": "H261", "bonds_angstrom": {"Hf144": 2.105, "Hf178": 2.155, "Hf179": 2.339}, "bond_angles_degrees": [99.6, 101.6, 113.1]}, {"atom": "Hf178", "bonds_angstrom": {"O88": 2.034, "O113": 2.048, "O137": 2.06, "O117": 2.095, "H261": 2.155, "O97": 2.185, "O242": 2.585}}, {"atom": "Hf144", "bonds_angstrom": {"O113": 2.007, "O128": 2.037, "O237": 2.043, "H261": 2.105, "O91": 2.113, "O212": 2.196, "O195": 2.24}}, {"atom": "Zn57", "bonds_angstrom": {"O85": 1.886, "O73": 1.907, "O237": 1.937}, "bond_angles_degrees": [98.7, 114.0, 145.0]}, {"atom": "Hf179", "bonds_angstrom": {"O128": 2.044, "O190": 2.05, "O127": 2.093, "O187": 2.18, "O97": 2.211, "O140": 2.304, "H261": 2.339, "O129": 2.408}}, {"atom": "O190", "bonds_angstrom": {"Hf179": 2.05, "Hf168": 2.164, "Hf171": 2.2}, "bond_angles_degrees": [109.3, 113.7, 126.4]}], "end": [{"atom": "H261", "bonds_angstrom": {"O190": 0.985}}, {"atom": "Hf178", "bonds_angstrom": {"O117": 2.024, "O88": 2.035, "O137": 2.043, "O113": 2.055, "O97": 2.329}}, {"atom": "Hf144", "bonds_angstrom": {"O128": 2.025, "O113": 2.028, "O237": 2.03, "O212": 2.084, "O91": 2.163, "O195": 2.44, "Zn57": 2.961}}, {"atom": "Zn57", "bonds_angstrom": {"O85": 1.967, "O73": 2.085, "Hf144": 2.961}, "bond_angles_degrees": [95.8, 120.6, 132.5]}, {"atom": "Hf179", "bonds_angstrom": {"O128": 2.028, "O127": 2.081, "O190": 2.089, "O187": 2.091, "O97": 2.204, "O140": 2.294, "O129": 2.335}}, {"atom": "O190", "bonds_angstrom": {"H261": 0.985, "Hf179": 2.089, "Hf168": 2.151}, "bond_angles_degrees": [101.4, 108.4, 131.9]}]}, "near_atoms_in_HSE06_angstrom": {"start": {"H261": [0.33, -0.95, -0.12], "O190": [1.17, 1.22, 0.92], "Zn57": [-0.96, 0.83, -1.33], "O73": [-1.82, 1.05, 0.36], "Hf179": [2.02, -0.57, 1.45], "Hf144": [1.44, -1.29, -1.87], "O128": [2.8, -1.11, -0.37], "O237": [0.74, 0.59, -2.23], "Hf168": [-0.67, 1.66, 1.99], "Hf178": [-0.6, -2.88, 0.1], "O97": [1.19, -2.61, 1.31], "O113": [-0.13, -2.54, -1.87], "O117": [-2.39, -1.81, -0.15], "O88": [-1.31, -2.52, 1.97], "Zn60": [0.55, 3.65, -2.31], "O127": [0.98, -1.06, 3.19], "Hf164": [-2.93, -1.23, 2.04], "O109": [1.74, 4.06, -0.7], "O129": [3.88, 0.85, 0.86], "O255": [0.35, 3.55, 1.72], "O120": [0.36, 1.6, 3.77], "O140": [2.87, 0.65, 3.21], "Hf171": [2.75, 2.66, 0.4], "O187": [3.43, -2.0, 2.29], "O214": [3.34, 3.27, 2.13], "O242": [1.4, -4.5, -0.06], "Hf165": [3.0, -1.22, 4.22], "Hf174": [-4.01, -2.78, -0.73], "Hf154": [2.17, 1.96, 4.75], "Hf147": [2.67, -4.89, -1.65], "O89": [4.11, -4.43, -0.25], "O136": [4.48, 3.74, -0.23], "O64": [-4.85, 2.86, 2.15], "O259": [1.12, 5.49, -2.97], "Hf180": [-3.39, 4.12, 3.44], "O217": [4.46, 2.59, 4.31], "Hf173": [-5.23, 5.17, 0.34], "Hf145": [-0.13, -2.46, 8.06], "O67": [-1.39, -0.07, 9.0]}, "top, those over 0.1 Å from the start": {"H261": [0.0, 0.0, 0.0], "O190": [0.46, 0.67, 0.96], "Zn57": [-1.45, 0.1, -1.16], "O73": [-2.21, 0.71, 0.65], "Hf144": [1.22, -1.03, -2.02], "O128": [2.51, -0.86, -0.47], "O237": [0.9, 0.92, -2.42], "Hf168": [-0.99, 1.61, 2.13], "Hf178": [-0.88, -2.78, -0.05], "O97": [1.07, -2.56, 1.06], "O113": [-0.18, -2.5, -1.96], "O117": [-2.72, -1.93, -0.27], "O88": [-1.4, -2.47, 1.88], "Zn60": [0.55, 2.79, -2.01], "Hf164": [-3.04, -1.18, 1.97], "O109": [1.6, 3.48, -0.46], "O129": [3.69, 0.9, 0.82], "O255": [-0.06, 3.5, 1.76], "O120": [0.23, 1.54, 3.8], "O140": [2.76, 0.68, 3.2], "Hf171": [3.31, 2.93, 0.26], "O214": [3.13, 3.44, 2.12], "O242": [1.94, -4.87, 0.02], "Hf174": [-4.49, -2.95, -0.67], "Hf154": [1.96, 1.94, 4.81], "Hf147": [2.95, -4.5, -1.72], "O89": [4.39, -3.75, -0.31], "O136": [4.35, 4.41, -0.58], "O64": [-5.43, 2.96, 1.36], "O259": [1.35, 5.71, -2.77], "Hf180": [-3.27, 4.25, 3.66], "O217": [4.73, 2.64, 4.16], "Hf173": [-4.94, 4.9, 0.45], "O67": [-1.28, -0.29, 8.93]}, "end, those over 0.1 Å from the start": {"H261": [0.23, 0.56, 0.18], "O190": [0.59, 0.87, 1.04], "Zn57": [-1.42, 0.06, -1.2], "O73": [-2.11, 0.79, 0.63], "Hf144": [1.19, -1.06, -2.04], "O128": [2.48, -0.85, -0.5], "O237": [0.91, 0.92, -2.39], "Hf168": [-1.04, 1.67, 2.19], "Hf178": [-0.91, -2.74, -0.1], "O97": [1.11, -2.57, 1.07], "O113": [-0.13, -2.59, -1.99], "O117": [-2.76, -1.94, -0.25], "O88": [-1.38, -2.45, 1.86], "Zn60": [0.53, 2.8, -2.02], "Hf164": [-3.05, -1.2, 1.99], "O109": [1.57, 3.49, -0.45], "O129": [3.71, 0.87, 0.81], "O255": [-0.09, 3.54, 1.77], "O120": [0.23, 1.54, 3.81], "Hf171": [3.28, 2.9, 0.26], "O214": [3.16, 3.4, 2.12], "O242": [1.93, -4.88, 0.02], "Hf174": [-4.52, -2.97, -0.66], "Hf154": [1.96, 1.93, 4.8], "Hf147": [2.93, -4.5, -1.73], "O89": [4.36, -3.75, -0.29], "O136": [4.34, 4.38, -0.55], "O64": [-5.4, 2.92, 1.36], "O259": [1.36, 5.7, -2.79], "Hf180": [-3.27, 4.25, 3.69], "O217": [4.75, 2.63, 4.16], "Hf173": [-4.94, 4.85, 0.47], "Hf145": [-0.17, -2.42, 8.16], "O67": [-1.26, -0.33, 8.92]}}, "other_routes_in_r²SCAN": ["Its top lies 0.50 eV over the given one's.", "Its top lies 0.49 eV over the given one's."], "run_times": ["r²SCAN relaxation in our DFT code (260 atoms): 227 s on 16 vCPUs (AMD EPYC).", "r²SCAN single point with a search for lower states in our DFT code, 4 runs (260 atoms): 201 to 481 s each on 32 vCPUs (AMD EPYC).", "sketches of the reaction's routes from a model of springs: 5 s on 2 vCPUs (AMD EPYC).", "searches for saddles and their ends with a learned potential, and not DFT (260 atoms): 25 s on one shared H100.", "r²SCAN single point in our DFT code, 4 runs (260 atoms): 80 to 108 s each on 16 vCPUs (AMD EPYC).", "r²SCAN relaxation of a reaction's end in our DFT code, 8 runs (260 atoms): 224 to 990 s each on 16 vCPUs (AMD EPYC).", "r²SCAN elastic band in our DFT code, 3 runs (260 atoms): 1,239 to 2,357 s each on 32 vCPUs (AMD EPYC).", "HSE06 relaxation in our DFT code (260 atoms): 405 s on 32 vCPUs (AMD EPYC).", "HSE06 single point with a search for lower states in our DFT code (260 atoms): 1,134 s on 32 vCPUs (AMD EPYC).", "HSE06 relaxation of a reaction's end in our DFT code, 2 runs (260 atoms): 21 to 25 s each on one H200.", "HSE06 elastic band in our DFT code (260 atoms): 134 s on one H200.", "HSE06 single point with a search for lower states in our DFT code, 2 runs (260 atoms): 65 to 70 s each on one H200.", "HSE06 single point with a search for lower states in our DFT code (260 atoms): 67 s on one H100.", "HISS single point with a search for lower states in our DFT code, 2 runs (260 atoms): 86 to 104 s each on one H200.", "HISS single point with a search for lower states in our DFT code (260 atoms): 1,857 s on 32 vCPUs (Intel Xeon).", "HISS single point with a search for lower states in our DFT code (260 atoms): 104 s on one H100.", "r²SCAN displacements of hydrogen in our DFT code, 3 runs (260 atoms): 312 to 426 s each on 16 vCPUs (AMD EPYC)."]}